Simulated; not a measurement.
{"formula": "Li3Pt2In3", "space_group": "R3m", "property": "Bader charges", "method": {"name": "r²SCAN, with Bader's analysis of the density", "program": "our DFT code", "known_error": "In our tests on over 100 crystals, our DFT code's and VASP's mean charges of an element differed by 0.01 e in the median, and by about 0.3 e at most, in perchlorates, where our DFT code's match a calculation with all the electrons."}, "notes": ["Sites are numbered by element in the order of the structure's list, and are given only where an element's atoms differ by 0.05 e or more.", "A Bader charge is not an oxidation state: in a salt it's usually smaller, and in an alloy it also counts how the atoms share the space.", "Our own script averages the atoms' charges, and gives any maximum of the density on a bond between two like atoms of a non-metal or metalloid to those atoms.", "Electrons between the atoms, as in an electride, count as an atom's unless the density has a maximum there.", "The values leave out spin–orbit coupling."], "values": {"mean_charges_e": {"Li": 0.86, "Pt": -1.66, "In": 0.25}, "charges_of_unlike_sites_e": {"Pt1": -1.59, "Pt2": -1.72, "In1": 0.22, "In2": 0.36, "In3": 0.16}, "mean_basin_volumes_Å3": {"Li": 3.6, "Pt": 29.6, "In": 21.5}}, "structure": {"cell": {"a": 4.565, "c": 22.337}, "sites": [["Li", "3a", 0, 0, 0], ["Li", "3a", 0, 0, 0.1238], ["Li", "3a", 0, 0, 0.4961], ["Pt", "3a", 0, 0, 0.249], ["Pt", "3a", 0, 0, 0.7448], ["In", "3a", 0, 0, 0.3767], ["In", "3a", 0, 0, 0.6209], ["In", "3a", 0, 0, 0.8676]], "relaxed_in": "r²SCAN", "starting_structure": "a calculated one from the Alexandria database"}, "ground_state": {"method": "r²SCAN", "program": "our DFT code", "energy_above_hull_meV_per_atom": 0, "magnetic_order": "none"}, "run_times": {"this_property": ["Our DFT code, r²SCAN single point with Bader charges (8 atoms, 864 k-points): 26 s on 4 vCPUs (Intel Xeon)."]}}